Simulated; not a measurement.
{"formula": "V12IrGa3", "space_group": "Pmmm", "property": "Bader charges", "method": {"name": "r²SCAN, with Bader's analysis of the density", "program": "our DFT code", "known_error": "In our tests on over 100 crystals, our DFT code's and VASP's mean charges of an element differed by 0.01 e in the median, and by about 0.3 e at most, in perchlorates, where our DFT code's match a calculation with all the electrons."}, "notes": ["Sites are numbered by element in the order of the structure's list, and are given only where an element's atoms differ by 0.05 e or more.", "A Bader charge is not an oxidation state: in a salt it's usually smaller, and in an alloy it also counts how the atoms share the space.", "Our own script averages the atoms' charges, and gives any maximum of the density on a bond between two like atoms of a non-metal or metalloid to those atoms.", "Electrons between the atoms, as in an electride, count as an atom's unless the density has a maximum there.", "The values leave out spin–orbit coupling."], "caution": "The crystal's structure or ground state is in some doubt; see the notes after the results.", "values": {"mean_charges_e": {"V": 0.49, "Ir": -2.42, "Ga": -1.16}, "charges_of_unlike_sites_e": {"V1": 0.58, "V2": 0.4, "V3": 0.6, "V4": 0.39, "V5": 0.49}, "mean_basin_volumes_Å3": {"V": 11.8, "Ir": 22.3, "Ga": 17.2}}, "structure": {"cell": {"a": 4.745, "b": 4.768, "c": 9.531}, "sites": [["V", "2i", 0.2526, 0, 0], ["V", "2j", 0.251, 0, 0.5], ["V", "2r", 0, 0.5, 0.1196], ["V", "2r", 0, 0.5, 0.3696], ["V", "4v", 0.5, 0.2548, 0.2483], ["Ir", "1f", 0.5, 0.5, 0], ["Ga", "1h", 0.5, 0.5, 0.5], ["Ga", "2q", 0, 0, 0.2502]], "relaxed_in": "r²SCAN", "starting_structure": "a calculated one from the Alexandria database"}, "ground_state": {"method": "r²SCAN", "program": "our DFT code", "energy_above_hull_meV_per_atom": 25, "magnetic_order": "antiferromagnetic", "kind_of_order_is_decided_in_this_method": false}, "notes_on_the_results": {"notes": ["The remaining notes are on the crystal's structure and ground state.", "The magnetic order is undecided, since the lowest states are too close to rank with confidence. DFT often gives a metal weak moments that the real one lacks, so this one's may not be real.", "In its magnetic order, a distortion strains the crystal by up to 0.5% and shifts atoms by up to 0.05 Å, which is averaged out in the structure that is given."]}, "run_times": {"this_property": ["Our DFT code, r²SCAN single point with Bader charges (16 atoms, 448 k-points, spin-polarised): 6.8 min on 16 vCPUs (AMD EPYC)."]}}